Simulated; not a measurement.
{"formula": "C9H6Cu3O9", "space_group": "P2_1/m", "property": "electric field gradients and quadrupole couplings", "method": {"name": "r²SCAN+rVV10", "program": "dft", "known_error": "In our tests on 74 crystals, none a known magnet or with a U, 83 quadrupole couplings lay typically 10% from the measured ones, but small ones can be far off, and in four salts with nearly degenerate d orbitals Fe's Mössbauer splittings were mostly 1.6 to 3 times too large."}, "notes": ["The gradients are for atoms at rest. Vzz is the tensor's principal value of largest size. A coupling is the size of eQVzz/h, for the isotope's tabulated quadrupole moment Q (Stone, IAEA, INDC(NDS)-0833, 2021). A site's number counts its element's sites in the structure's order.", "The gradients are those of the magnetic state, whose order, uneven filling of the orbitals or slight distortion can give a site a gradient or an asymmetry that the structure's symmetry forbids. Where it makes a site's atoms differ, the largest is given. An NQR line leaves out the hyperfine field of that order, which would split it.", "Our tests had no ²H. Where water or a CH₃, NH₃ or NH₄ group turns, a measured coupling is an average, and can be far smaller.", "The remaining notes are on the crystal's structure and ground state.", "r²SCAN binds monovalent Cu in oxides too weakly against divalent Cu and the metal, by about 0.1 eV for each Cu atom in our test against measurement. So it makes Cu₂O unstable against CuO and Cu, though the real one is stable.", "Without a U, the gap in r²SCAN+rVV10 of a compound with moments on an open d shell can be several times too narrow.", "r²SCAN+rVV10 can choose the wrong magnetic order, or give one to a crystal that really has none."], "caution": "Some of these results are doubtful; see the notes after them.", "values": {"sites": {"Cu1": {"Vzz_1e21_V_per_m2": -8.03, "asymmetry": 0.45, "Vzz_axis": "at 85° to its shortest bond (to O)", "isotope": "63Cu", "quadrupole_coupling_size_MHz": 42.7, "highest_NQR_line_MHz": 22.1}, "Cu2": {"Vzz_1e21_V_per_m2": -11.6, "asymmetry": 0.22, "Vzz_axis": "at 81° to its shortest bond (to O)", "isotope": "63Cu", "quadrupole_coupling_size_MHz": 61.5, "highest_NQR_line_MHz": 31.0}, "H1": {"Vzz_1e21_V_per_m2": 4.42, "asymmetry": 0.03, "isotope": "2H", "quadrupole_coupling_size_MHz": 0.306, "highest_NQR_line_MHz": 0.232}, "H2": {"Vzz_1e21_V_per_m2": 2.93, "asymmetry": 0.02, "isotope": "2H", "quadrupole_coupling_size_MHz": 0.203, "highest_NQR_line_MHz": 0.153}, "H3": {"Vzz_1e21_V_per_m2": 4.13, "asymmetry": 0.04, "isotope": "2H", "quadrupole_coupling_size_MHz": 0.285, "highest_NQR_line_MHz": 0.216}, "H4": {"Vzz_1e21_V_per_m2": 2.81, "asymmetry": 0.02, "isotope": "2H", "quadrupole_coupling_size_MHz": 0.194, "highest_NQR_line_MHz": 0.147}, "C1": {"Vzz_1e21_V_per_m2": 2.2, "asymmetry": 0.6}, "C2": {"Vzz_1e21_V_per_m2": 3.65, "asymmetry": 0.03}, "C3": {"Vzz_1e21_V_per_m2": 3.59, "asymmetry": 0.51}, "C4": {"Vzz_1e21_V_per_m2": 4.1, "asymmetry": 0.15}, "C5": {"Vzz_1e21_V_per_m2": 2.16, "asymmetry": 0.6}, "C6": {"Vzz_1e21_V_per_m2": 3.58, "asymmetry": 0.51}, "O1": {"Vzz_1e21_V_per_m2": 11.3, "asymmetry": 0.5, "isotope": "17O", "quadrupole_coupling_size_MHz": 7.03, "highest_NQR_line_MHz": 2.02}, "O2": {"Vzz_1e21_V_per_m2": 9.88, "asymmetry": 0.72, "isotope": "17O", "quadrupole_coupling_size_MHz": 6.12, "highest_NQR_line_MHz": 1.69}, "O3": {"Vzz_1e21_V_per_m2": -11.6, "asymmetry": 0.82, "isotope": "17O", "quadrupole_coupling_size_MHz": 7.19, "highest_NQR_line_MHz": 1.96}, "O4": {"Vzz_1e21_V_per_m2": -11.6, "asymmetry": 0.9, "isotope": "17O", "quadrupole_coupling_size_MHz": 7.19, "highest_NQR_line_MHz": 1.93}, "O5": {"Vzz_1e21_V_per_m2": -11.0, "asymmetry": 0.79, "isotope": "17O", "quadrupole_coupling_size_MHz": 6.81, "highest_NQR_line_MHz": 1.87}}}, "structure": {"cell": {"a": 3.539, "b": 14.009, "c": 10.792, "beta": 96.25}, "sites": [["Cu", "2a", 0, 0, 0], ["Cu", "4f", 0.4307, 0.1304, 0.2255], ["H", "2e", 0.3064, 0.25, 0.0618], ["H", "2e", 0.6587, 0.25, 0.8643], ["H", "4f", 0.1309, 0.6536, 0.9242], ["H", "4f", 0.1501, 0.0968, 0.5452], ["C", "2e", 0.118, 0.25, 0.5342], ["C", "2e", 0.5068, 0.25, 0.7717], ["C", "2e", 0.882, 0.25, 0.4107], ["C", "4f", 0.223, 0.1637, 0.5922], ["C", "4f", 0.4183, 0.1637, 0.7115], ["C", "4f", 0.4599, 0.572, 0.226], ["O", "2e", 0.4833, 0.25, 0.1365], ["O", "4f", -0.0161, 0.0981, 0.118], ["O", "4f", 0.2087, 0.6692, 0.6354], ["O", "4f", 0.3648, 0.5764, 0.1086], ["O", "4f", 0.4622, 0.0012, 0.293]], "relaxed_in": "r²SCAN+rVV10", "starting_structure": "a measured one from the Crystallography Open Database"}, "ground_state": {"method": "r²SCAN+rVV10", "program": "dft", "energy_above_hull_meV_per_atom": 160, "magnetic_order": "ferromagnetic", "kind_of_order_is_decided_in_this_method": false}, "notes_on_the_results": {"notes": ["By Löwdin's projections, Cu1's d orbitals hold 9.27 electrons, and dxy + dx²−y² − (dxz + dyz)/2 − dz² is −0.59, with z along the axis of Vzz; Cu2's d orbitals hold 9.27 electrons, and dxy + dx²−y² − (dxz + dyz)/2 − dz² is −0.61, with z along the axis of Vzz. These counts move charge from anions to cations, so they compare only between sites with like neighbours, and to about 0.03 electron. A positive imbalance makes Vzz more positive, but uneven p orbitals, which aren't counted, often outweigh it.", "Where the asymmetry is near 1, Vzz's sign and axis say little.", "The remaining notes are on the crystal's structure and ground state.", "The magnetic order is undecided, since the lowest states are too close to rank with confidence."]}, "run_times": {"this_property": ["r²SCAN+rVV10 single point with electric field gradients (54 atoms, 108 k-points, spin-polarised): 98 s on 16 vCPUs (AMD EPYC).", "r²SCAN+rVV10 single point (54 atoms, 108 k-points, spin-polarised): 2.2 min on 16 vCPUs (AMD EPYC).", "Together these used 61 vCPU-minutes."]}}